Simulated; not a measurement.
{"formula": "V2WRh9", "space_group": "P4/mmm", "property": "electric field gradients and quadrupole couplings", "method": {"name": "r²SCAN", "program": "dft", "known_error": "In our tests on 74 crystals, 83 quadrupole couplings of various elements lay typically 10% from the measured ones, and within 25% four times in five, though small ones can be far off."}, "notes": ["The gradients are for atoms at rest. Vzz is the tensor's principal value of largest size. A coupling is the size of eQVzz/h, for the isotope's tabulated quadrupole moment Q (Stone, IAEA, INDC(NDS)-0833, 2021). A site's number counts its element's sites in the structure's order.", "Spin–orbit coupling is left out, which can move the gradients at and beside W. In our tests it moved some heavy elements' by next to nothing, and Bi's in Bi₂Se₃ by over half.", "We haven't compared a gradient at W with measurement, so the known error doesn't cover it."], "caution": "Some of these results are doubtful; see the notes after them.", "structure": {"cell": {"a": 3.797, "c": 11.375}, "sites": [["V", "2g", 0, 0, 0.3373], ["W", "1a", 0, 0, 0], ["Rh", "1c", 0.5, 0.5, 0], ["Rh", "2e", 0, 0.5, 0.5], ["Rh", "2h", 0.5, 0.5, 0.3339], ["Rh", "4i", 0, 0.5, 0.1682]], "relaxed_in": "r²SCAN", "starting_structure": "a calculated one from the Alexandria database"}, "values": {"sites": {"V": {"Vzz_1e21_V_per_m2": 0.06, "asymmetry": 0.0, "Vzz_axis": "along c", "isotope": "51V", "quadrupole_coupling_size_MHz": 0.08, "highest_NQR_line_MHz": 0.017}, "W": {"Vzz_1e21_V_per_m2": -1.09, "asymmetry": 0.0}, "Rh1": {"Vzz_1e21_V_per_m2": -2.14, "asymmetry": 0.0}, "Rh2": {"Vzz_1e21_V_per_m2": -2.45, "asymmetry": 0.17}, "Rh3": {"Vzz_1e21_V_per_m2": -2.3, "asymmetry": 0.0}, "Rh4": {"Vzz_1e21_V_per_m2": -2.26, "asymmetry": 0.04}}}, "ground_state": {"method": "r²SCAN", "program": "dft", "energy_above_hull_meV_per_atom": 20, "magnetic_order": "none"}, "notes_on_the_results": {"notes": ["By Löwdin's projections, V's d orbitals hold 3.76 electrons, and dxy + dx²−y² − (dxz + dyz)/2 − dz² is −0.01, with z along the axis of Vzz. These counts move charge from anions to cations, so they compare only between sites with like neighbours, and to about 0.03 electron. A positive imbalance makes Vzz more positive, but uneven p orbitals, which aren't counted, often outweigh it.", "At W, Rh1, Rh2, Rh3 and Rh4, a coarser mesh of k-points may change the gradient by up to a quarter, or by 0.04 × 10²¹ V/m² where it is small."]}, "run_times": {"this_property": ["r²SCAN single point with electric field gradients (12 atoms, 1,152 k-points): 17 s on 16 vCPUs (Intel Xeon).", "r²SCAN single point with electric field gradients (12 atoms, 486 k-points): 53 s on 4 vCPUs (Intel Xeon).", "r²SCAN single point (12 atoms, 486 k-points): 58 s on 4 vCPUs (Intel Xeon).", "Together these used 12 vCPU-minutes."]}}